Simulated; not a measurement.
{"formula": "TaRh3", "space_group": "Pm-3m", "property": "surface energy and work function", "of": {"face": "(1 1 1)", "termination": "TaRh3, with TaRh3 at 2.23 Å beneath it as cut"}, "method": {"name": "r²SCAN on a slab", "program": "dft", "known_error": "In our r²SCAN tests, work functions were 0.2 eV too low on average and up to 0.7 (37 faces of 16 crystals), and five elements' mean surface energies within 21% of measurement; compounds' are untested."}, "notes": ["The surface stress is rough: in our test on one face of a metal, it went from 0.8 to 1.9 N/m with the mesh and the thickness.", "The cut breaks 23.2 Rh–Rh (2.73 Å) and 23.2 Ta–Rh (2.73 Å) bonds per nm², for the two new faces together.", "The slab is bare and stoichiometric. A learned potential (PET-OMat) chose its cut and starting positions, from which r²SCAN relaxed it. A reconstruction may have been missed, and no other thickness was tried.", "The values leave out spin–orbit coupling."], "values": {"surface_energy_J_per_m2": 2.61, "work_function_eV": 4.93, "tensile_surface_stress_averaged_over_directions_N_per_m": 1.8, "outer_atoms_move_out_from_slab_middle_A": {"Ta": -0.16, "Rh": -0.04}}, "structure": {"cell": {"a": 3.864}, "sites": [["Ta", "1a", 0, 0, 0], ["Rh", "3c", 0, 0.5, 0.5]], "relaxed_in": "r²SCAN", "starting_structure": "a measured one from the Crystallography Open Database", "slab": {"atoms": 28, "thickness_A": 15.6, "surface_cell": {"a": 5.46, "b": 5.46, "gamma": 60.0}}}, "ground_state": {"method": "r²SCAN", "program": "dft", "energy_above_hull_meV_per_atom": 0, "magnetic_order": "none"}, "run_times": {"this_property": ["The learned potential PET-OMat, first guess at the structure, which DFT may not use (4 atoms): 10 s on 4 vCPUs (AMD EPYC).", "The learned potential PET-OMat, screening and relaxations of candidate slabs, 3 runs (at most 112 atoms): from 22 s (1 face) to 73 s (8 faces) on 16 vCPUs (AMD EPYC), summing to 2.0 min.", "r²SCAN relaxation in a fixed cell, 5 runs (cell with vacuum): from 49 s (28 atoms, 49 k-points, 4 steps) to 3.0 min (48 atoms, 35 k-points, 4 steps) on 16 vCPUs, summing to 11 min.", "r²SCAN single point, 4 runs (cell with vacuum): from 18 s (28 atoms, 100 k-points) to 1.8 min (48 atoms, 70 k-points) on 16 vCPUs (AMD EPYC), summing to 4.1 min.", "r²SCAN single point, 6 runs: from 7 s (4 atoms, 3,000 k-points) to 45 s (8 atoms, 1,680 k-points) on 4 vCPUs (AMD EPYC), summing to 2.2 min.", "Together these used 4.7 vCPU-hours.", "These runs were for 5 cuts of its faces together."]}}